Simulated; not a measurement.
{"formula": "Li4Mn3Sb(PO4)4", "space_group": "P1", "property": "Bader charges", "method": {"name": "r²SCAN+U (U = 1.7 eV on Mn), with Bader's analysis of the density", "program": "our DFT code", "known_error": "In our tests on over 100 crystals, our DFT code's and VASP's mean charges of an element differed by 0.01 e in the median, and by about 0.3 e at most, in perchlorates, where our DFT code's match a calculation with all the electrons."}, "notes": ["Sites are numbered by element in the order of the structure's list, and are given only where an element's atoms differ by 0.05 e or more.", "A Bader charge is not an oxidation state: in a salt it's usually smaller, and in an alloy it also counts how the atoms share the space.", "Our own script averages the atoms' charges, and gives any maximum of the density on a bond between two like atoms of a non-metal or metalloid to those atoms.", "The values leave out spin–orbit coupling.", "The remaining notes are on the crystal's structure and ground state.", "In our tests on oxides of divalent Mn or Ni, the gap in r²SCAN with a U was mostly too narrow, by up to 1.8 eV.", "r²SCAN+U can choose the wrong magnetic order, or give one to a crystal that really has none."], "caution": "The crystal's structure or ground state is in some doubt; see the notes after the results.", "structure": {"cell": {"a": 4.801, "b": 6.106, "c": 11.2, "alpha": 97.69, "beta": 97.7, "gamma": 90.26}, "sites": [["Li", "1a", 0, 0, 0], ["Li", "1a", 0.0168, 0.5265, 0.0198], ["Li", "1a", 0.6262, 0.6225, 0.4966], ["Li", "1a", 0.6908, 0.1115, 0.4679], ["Mn", "1a", 0.1265, 0.3301, 0.276], ["Mn", "1a", 0.1875, 0.9349, 0.6798], ["Mn", "1a", 0.6058, 0.8139, 0.2139], ["Sb", "1a", 0.5836, 0.3199, 0.7787], ["P", "1a", 0.0657, 0.413, 0.5718], ["P", "1a", 0.2269, 0.8632, 0.3942], ["P", "1a", 0.4072, 0.7474, 0.9285], ["P", "1a", 0.634, 0.2878, 0.099], ["O", "1a", 0.2558, 0.9241, 0.8597], ["O", "1a", 0.2944, 0.5133, 0.8593], ["O", "1a", 0.2972, 0.7709, 0.0531], ["O", "1a", 0.3188, 0.2909, 0.1016], ["O", "1a", 0.3367, 0.6442, 0.3315], ["O", "1a", 0.3463, 0.0474, 0.3305], ["O", "1a", 0.3855, 0.8949, 0.5258], ["O", "1a", 0.3904, 0.4189, 0.5873], ["O", "1a", 0.7242, 0.7544, 0.9404], ["O", "1a", 0.726, 0.2557, 0.9697], ["O", "1a", 0.7833, 0.1034, 0.1645], ["O", "1a", 0.788, 0.5051, 0.1645], ["O", "1a", 0.9088, 0.8669, 0.3883], ["O", "1a", 0.9262, 0.3723, 0.4379], ["O", "1a", 0.9547, 0.6333, 0.6279], ["O", "1a", 0.9641, 0.211, 0.6282]], "relaxed_in": "r²SCAN+U (U = 1.7 eV on Mn)", "starting_structure": "a calculated one from the Alexandria database"}, "values": {"mean_charges_e": {"Li": 0.91, "Mn": 1.57, "Sb": 1.45, "P": 3.86, "O": -1.58}, "charges_of_unlike_sites_e": {"Mn1": 1.6, "Mn2": 1.51, "Mn3": 1.6, "O1": -1.56, "O2": -1.49, "O3": -1.6, "O4": -1.59, "O5": -1.58, "O6": -1.58, "O7": -1.59, "O8": -1.56, "O9": -1.6, "O10": -1.57, "O11": -1.58, "O12": -1.58, "O13": -1.6, "O14": -1.6, "O15": -1.58, "O16": -1.57}, "mean_basin_volumes_Å3": {"Li": 3.1, "Mn": 11.2, "Sb": 23.5, "P": 2.8, "O": 15.1}}, "ground_state": {"method": "r²SCAN+U", "program": "our DFT code", "energy_above_hull_meV_per_atom": 74, "magnetic_order": "ferrimagnetic"}, "notes_on_the_results": {"notes": ["The remaining notes are on the crystal's structure and ground state.", "The crystal's relaxation began in space group Pm with 28 atoms in the primitive cell, and didn't keep that symmetry."]}, "run_times": {"this_property": ["Our DFT code, r²SCAN+U single point with Bader charges (56 atoms, 160 k-points, spin-polarised): 12 min on 32 vCPUs (Intel Xeon)."]}}